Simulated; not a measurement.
{"formula": "KSrF3", "space_group": "Pnma", "property": "electric field gradients and quadrupole couplings", "method": {"name": "r²SCAN", "program": "dft", "known_error": "In our tests on 74 crystals, 83 quadrupole couplings of various elements lay typically 10% from the measured ones, and within 25% four times in five, though small ones can be far off."}, "notes": ["The gradients are for atoms at rest. Vzz is the tensor's principal value of largest size. A coupling is the size of eQVzz/h, for the isotope's tabulated quadrupole moment Q (Stone, IAEA, INDC(NDS)-0833, 2021). A site's number counts its element's sites in the structure's order.", "The remaining notes are on the crystal's structure and ground state.", "The gap of a halide in r²SCAN is typically 25 to 35% too narrow, by our tests."], "caution": "Some of these results are doubtful; see the notes after them.", "values": {"sites": {"K": {"Vzz_1e21_V_per_m2": -1.62, "asymmetry": 0.86, "Vzz_axis": "at 73° to its shortest bond (to F)", "isotope": "39K", "quadrupole_coupling_size_MHz": 2.36, "highest_NQR_line_MHz": 1.31}, "Sr": {"Vzz_1e21_V_per_m2": 2.4, "asymmetry": 0.21, "isotope": "87Sr", "quadrupole_coupling_size_MHz": 17.7, "highest_NQR_line_MHz": 2.94}, "F1": {"Vzz_1e21_V_per_m2": 0.23, "asymmetry": 0.5}, "F2": {"Vzz_1e21_V_per_m2": 0.5, "asymmetry": 0.85}}}, "structure": {"cell": {"a": 6.573, "b": 9.043, "c": 6.351}, "sites": [["K", "4c", 0.0546, 0.25, 0.4804], ["Sr", "4a", 0, 0, 0], ["F", "4c", 0.443, 0.25, 0.6203], ["F", "8d", 0.2041, 0.5655, 0.701]], "relaxed_in": "r²SCAN", "starting_structure": "a guess, made by putting other elements into another crystal's structure, and relaxing or resizing it with learned potentials"}, "ground_state": {"method": "r²SCAN", "program": "dft", "energy_above_hull_meV_per_atom": 63, "magnetic_order": "none"}, "notes_on_the_results": {"notes": ["Where the asymmetry is near 1, Vzz's sign and axis say little."]}, "run_times": {"this_property": ["r²SCAN single point with electric field gradients (20 atoms, 96 k-points): 22 s on 4 vCPUs (Intel Xeon)."]}}